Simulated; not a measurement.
{"series": "Loss of X from Ir(CO)2X as a radical, in the gas", "what_changes": "the ligand X", "about": "These values are gathered from the members' own records, and the series may have further members that aren't given here. A pair of members is compared in the methods that have both. The methods disagree on it if two put it in opposite orders, each by more than any stated margin, and it's otherwise too close to tell if one is within that margin. Signs are counted likewise. A percentage is null where the mean size is within the margin. Agreement between methods doesn't show that they're right.", "quantities": [{"quantity": "the reaction's enthalpy at 298 K, in kJ/mol", "methods_and_checks": ["Single points, in Gaussian bases, on PBE0-D3(BJ) structures, with shared vibrational and spin–orbit terms. CCSD(T) is in a triple-zeta basis, with MP2's correction to quadruple zeta. A member may never have been made. The check that follows covers only the members that are marked as within it. On 30 measured transition metals' bond enthalpies (nearly all to F, Cl or methyl, and none of them to Zr or Hf), ωB97M-V is off by a mean of 18 kJ/mol (4.8%), and passes the marks that were set beforehand."], "members": [{"member": "IrCp(CO)2 (X = Cp)", "note": "The reaction energy by ωB97M(2) lies 37 kJ/mol outside the range of ωB97M-V, PBE0-D3(BJ) and r²SCAN-D4. Either side may be wrong, as where one determinant describes a species badly. Ir(CO)2 has a degenerate ground state, whose spin–orbit lowering (about 42 kJ/mol to first order) is treated only roughly, and may be missed in part or wholly. Every method shares that error.", "ωB97M-V": 385.5, "PBE0-D3(BJ)": 394.8, "r²SCAN-D4": 387.4, "ωB97M(2)": 431.4, "CCSD(T)": 401.2}, {"member": "Ir(MeCp)(CO)2 (X = MeCp, methylcyclopentadienyl)", "note": "The reaction energy by ωB97M(2) lies 40 kJ/mol outside the range of ωB97M-V, PBE0-D3(BJ) and r²SCAN-D4. Either side may be wrong, as where one determinant describes a species badly. Ir(CO)2 has a degenerate ground state, whose spin–orbit lowering (about 42 kJ/mol to first order) is treated only roughly, and may be missed in part or wholly. Every method shares that error.", "ωB97M-V": 378.4, "PBE0-D3(BJ)": 386.8, "r²SCAN-D4": 379.2, "ωB97M(2)": 426.5, "CCSD(T)": 397.5}, {"member": "Ir(EtCp)(CO)2 (X = EtCp, ethylcyclopentadienyl)", "note": "The reaction energy by ωB97M(2) lies 40 kJ/mol outside the range of ωB97M-V, PBE0-D3(BJ) and r²SCAN-D4. Either side may be wrong, as where one determinant describes a species badly. Ir(CO)2 has a degenerate ground state, whose spin–orbit lowering (about 42 kJ/mol to first order) is treated only roughly, and may be missed in part or wholly. Every method shares that error.", "ωB97M-V": 381.2, "PBE0-D3(BJ)": 389.6, "r²SCAN-D4": 381.3, "ωB97M(2)": 429.5, "CCSD(T)": 400.1}, {"member": "Ir(C5Me5)(CO)2 (X = C5Me5, pentamethylcyclopentadienyl)", "note": "The reaction energy by ωB97M(2) lies 48 kJ/mol outside the range of ωB97M-V, PBE0-D3(BJ) and r²SCAN-D4. Either side may be wrong, as where one determinant describes a species badly. Ir(CO)2 has a degenerate ground state, whose spin–orbit lowering (about 42 kJ/mol to first order) is treated only roughly, and may be missed in part or wholly. Every method shares that error.", "ωB97M-V": 380.2, "PBE0-D3(BJ)": 385.7, "r²SCAN-D4": 377.4, "ωB97M(2)": 433.4, "CCSD(T)": 403.3}, {"member": "Ir(allyl)(CO)2 (X = allyl, allyl)", "note": "Ir(CO)2 has a degenerate ground state, whose spin–orbit lowering (about 42 kJ/mol to first order) is treated only roughly, and may be missed in part or wholly. Every method shares that error. The DFT code warned of allyl in CCSD(T) (reference not lowest), so that method's value is less sure.", "ωB97M-V": 324.1, "PBE0-D3(BJ)": 333.3, "r²SCAN-D4": 327.1, "ωB97M(2)": 361.9, "CCSD(T)": 339.6}, {"member": "IrCl(CO)2 (X = Cl)", "note": "Ir(CO)2 has a degenerate ground state, whose spin–orbit lowering (about 42 kJ/mol to first order) is treated only roughly, and may be missed in part or wholly. Every method shares that error.", "ωB97M-V": 365.7, "PBE0-D3(BJ)": 386.6, "r²SCAN-D4": 403.1, "ωB97M(2)": 389.6, "CCSD(T)": 377.0}, {"member": "Ir(acac)(CO)2 (X = acac, acetylacetonato)", "note": "Ir(CO)2 has a degenerate ground state, whose spin–orbit lowering (about 42 kJ/mol to first order) is treated only roughly, and may be missed in part or wholly. Every method shares that error.", "ωB97M-V": 417.6, "PBE0-D3(BJ)": 432.6, "r²SCAN-D4": 447.3, "ωB97M(2)": 456.2, "CCSD(T)": 439.6}, {"member": "Ir(hfac)(CO)2 (X = hfac, hexafluoroacetylacetonato)", "note": "Ir(CO)2 has a degenerate ground state, whose spin–orbit lowering (about 42 kJ/mol to first order) is treated only roughly, and may be missed in part or wholly. Every method shares that error.", "ωB97M-V": 434.6, "PBE0-D3(BJ)": 449.9, "r²SCAN-D4": 464.0, "ωB97M(2)": 472.2, "CCSD(T)": 456.1}, {"member": "Ir(thd)(CO)2 (X = thd, 2,2,6,6-tetramethyl-3,5-heptanedionato)", "note": "Ir(CO)2 has a degenerate ground state, whose spin–orbit lowering (about 42 kJ/mol to first order) is treated only roughly, and may be missed in part or wholly. Every method shares that error.", "ωB97M-V": 429.8, "PBE0-D3(BJ)": 444.2, "r²SCAN-D4": 456.7, "ωB97M(2)": 470.4, "CCSD(T)": 454.6}, {"member": "Ir(Me-amd)(CO)2 (X = Me-amd, N,N'-dimethylacetamidinato)", "note": "ωB97M-V's reaction energy is 27 kJ/mol below CCSD(T)'s 468 (both electronic), so the main value is unsure. Ir(CO)2 has a degenerate ground state, whose spin–orbit lowering (about 42 kJ/mol to first order) is treated only roughly, and may be missed in part or wholly. Every method shares that error. The DFT code warned of Me-amd in CCSD(T) (reference not lowest), so that method's value is less sure.", "ωB97M-V": 396.8, "PBE0-D3(BJ)": 411.2, "r²SCAN-D4": 410.6, "ωB97M(2)": 440.4, "CCSD(T)": 424.3}, {"member": "Ir(iPr-amd)(CO)2 (X = iPr-amd, N,N'-diisopropylacetamidinato)", "note": "ωB97M-V's reaction energy is 28 kJ/mol below CCSD(T)'s 483 (both electronic), so the main value is unsure. Ir(CO)2 has a degenerate ground state, whose spin–orbit lowering (about 42 kJ/mol to first order) is treated only roughly, and may be missed in part or wholly. Every method shares that error.", "ωB97M-V": 413.6, "PBE0-D3(BJ)": 427.3, "r²SCAN-D4": 426.4, "ωB97M(2)": 458.1, "CCSD(T)": 441.1}], "agreement": {"margin": 4.0, "all methods": {"on_each_member's_sign": {"agree": 11, "disagree": 0}, "on_each_pair's_order": {"agree": 43, "disagree": 4, "too_close_to_tell": 8}}, "PBE0-D3(BJ) against ωB97M-V": {"on_each_member's_sign": {"agree": 11, "disagree": 0}, "on_each_pair's_order": {"agree": 48, "disagree": 0, "too_close_to_tell": 7}, "mean_difference": 12.2, "mean_absolute_difference_as_percent_of_the_mean_size": 3.1, "mean_absolute_difference_in_changes_between_members_as_percent_of_their_mean_size": 13.9}, "r²SCAN-D4 against ωB97M-V": {"on_each_member's_sign": {"agree": 11, "disagree": 0}, "on_each_pair's_order": {"agree": 47, "disagree": 4, "too_close_to_tell": 4}, "mean_difference": 13.9, "mean_absolute_difference_as_percent_of_the_mean_size": 3.7, "mean_absolute_difference_in_changes_between_members_as_percent_of_their_mean_size": 46.2}, "ωB97M(2) against ωB97M-V": {"on_each_member's_sign": {"agree": 11, "disagree": 0}, "on_each_pair's_order": {"agree": 48, "disagree": 0, "too_close_to_tell": 7}, "mean_difference": 42.0, "mean_absolute_difference_as_percent_of_the_mean_size": 10.7, "mean_absolute_difference_in_changes_between_members_as_percent_of_their_mean_size": 23.7}, "CCSD(T) against ωB97M-V": {"on_each_member's_sign": {"agree": 11, "disagree": 0}, "on_each_pair's_order": {"agree": 47, "disagree": 0, "too_close_to_tell": 8}, "mean_difference": 20.6, "mean_absolute_difference_as_percent_of_the_mean_size": 5.3, "mean_absolute_difference_in_changes_between_members_as_percent_of_their_mean_size": 16.6}}}]}